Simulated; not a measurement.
{"formula": "Y3Co2B2N3", "space_group": "I4/mmm", "property": "plasma frequency and Fermi velocity", "method": {"name": "r²SCAN", "program": "The DFT code and BoltzTraP2 26.3.1", "known_error": "In our tests on 28 metals, its plasma frequencies missed the measured ones by 13% in the median and were mostly too high, most of all in the magnets Fe and FeSn, at 1.7 and 2.6 times the measured."}, "notes": ["BoltzTraP2 interpolated the bands from 1223 irreducible k-points. The sums over the Fermi surface are at 300 K, without spin–orbit coupling. The plasma frequency is Drude's, unscreened. All electrons are taken to have one mean free path λ, which isn't calculated. Correlations that make electrons heavier are left out.", "These are the figures of the magnetic order that is given, and can change much with that order."], "caution": "The crystal's structure or ground state is in some doubt; see the notes after the results.", "values": {"plasma_frequency_eV": 2.43, "rms_fermi_velocity_1e5_m_per_s": 3.81, "resistivity_times_mean_free_path_1e-16_ohm_m2": 33.9, "lowest_plasma_frequency_eV": 1.85, "highest_plasma_frequency_eV": 2.68, "resistivity_times_mean_free_path_along_best_axis_1e-16_ohm_m2": 27.2, "resistivity_times_mean_free_path_along_worst_axis_1e-16_ohm_m2": 66.8, "spin_polarisation_of_current_percent": 6}, "structure": {"cell": {"a": 3.458, "c": 19.902}, "sites": [["Y", "2a", 0, 0, 0], ["Y", "4e", 0, 0, 0.3758], ["Co", "4d", 0, 0.5, 0.25], ["B", "4e", 0, 0, 0.1939], ["N", "2b", 0, 0, 0.5], ["N", "4e", 0, 0, 0.118]], "relaxed_in": "r²SCAN", "starting_structure": "a calculated one from the Alexandria database"}, "ground_state": {"method": "r²SCAN", "program": "dft", "energy_above_hull_meV_per_atom": 0, "magnetic_order": "ferromagnetic", "kind_of_order_is_decided_in_this_method": false}, "notes_on_the_results": {"notes": ["The plasma frequency is 2.68 eV in the ab plane and 1.85 along c, with a root mean square of 2.43.", "The resistivity times λ is 27.2 × 10⁻¹⁶ Ω m² in the ab plane and 66.8 along c, with a harmonic mean of 33.9.", "The mean plasma frequency is 1.77 eV for the majority spin and 1.67 eV for the minority spin, which add in squares. In these sums the two spins have 0.07 and 0.12 states per eV and atom, with root-mean-square velocities of 4.64 and 3.26 × 10⁵ m/s. With one relaxation time, the current's spin polarisation is 6%, in favour of the majority spin.", "The remaining notes are on the crystal's structure and ground state.", "The magnetic order is undecided, since the lowest states are too close to rank with confidence. DFT often gives a metal weak moments that the real one lacks, so this one's may not be real."]}, "run_times": {"this_property": ["r²SCAN single point with band energies, 8 runs (10 atoms, 800 k-points, spin-polarised): from 15 s (bands at 72 k-points) to 27 s (bands at 611 k-points) on 16 vCPUs (AMD EPYC), summing to 2.8 min.", "BoltzTraP2, band interpolation and Boltzmann transport, 4 runs (10 atoms, 10 bands): from 4 s (72 irreducible k-points) to 13 s (1,223 irreducible k-points) on 4 vCPUs (Intel Xeon), summing to 26 s.", "Together these used 47 vCPU-minutes."]}}